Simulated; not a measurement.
{"formula": "Sc12Mg3Zr", "space_group": "P4/mmm", "property": "orbital make-up of the electronic states", "method": {"name": "r²SCAN, with Löwdin's projections of the states", "program": "our DFT code", "known_error": "In our tests on 61 crystals, our DFT code and VASP agreed within 0.05 eV on a centre and 1 point on a share nine times in ten, but another choice of orbitals often changes a share by 10 to 60% of itself, and typically moves a centre by 0.1 eV, or by 0.3 for an early metal's d and 0.7 for a metal's p."}, "notes": ["Our DFT code projects the states on free atoms' orbitals, made orthogonal by Löwdin's method, and our own script averages over energy, so counts and shares are approximate.", "A shell's centre is the mean energy of the middle 80% of its filled states, over all its element's atoms, and its marks are the means around their 10% and 90% points. Its count includes its share of the bonds, so a formally empty shell has one too.", "Energies are from the Fermi level, and states are counted down to −17 eV. A shell may have gaps between its marks, so its centre is a mean and needn't be a level. Weight in a distant band can pull a mark far out, and the centre too.", "Densities of states are of both spins, and are converged to about 5%, except beside narrow peaks and in dips. Those at the Fermi level are averaged over about 0.1 eV, so beside a steep edge they take in its tail.", "The rest of the states lies in shells that aren't named, such as most elements' outer s, or in no orbital, as between the atoms. Most metals' empty p shells aren't projected on, so their neighbours' counts and shares take in part of that weight.", "The d shell of Sc is wide enough to take in part of the neighbours' states, so its weight in the filled states and at the Fermi level can be too high.", "The remaining notes are on the crystal's structure and ground state.", "r²SCAN can give a metal moments that are too large, or that the real one lacks, and can choose the wrong order."], "caution": "The crystal's structure or ground state is in some doubt; see the notes after the results.", "structure": {"cell": {"a": 4.619, "c": 18.349}, "sites": [["Sc", "1a", 0, 0, 0], ["Sc", "1b", 0, 0, 0.5], ["Sc", "2g", 0, 0, 0.2475], ["Sc", "4i", 0, 0.5, 0.1258], ["Sc", "4i", 0, 0.5, 0.3784], ["Mg", "1c", 0.5, 0.5, 0], ["Mg", "2h", 0.5, 0.5, 0.2506], ["Zr", "1d", 0.5, 0.5, 0.5]], "relaxed_in": "r²SCAN", "starting_structure": "a calculated one from the Alexandria database"}, "values": {"filled_shells": {"Sc 3d": {"electrons_per_atom": 1.9, "centre_eV": -0.86, "lower_mark_eV": -2.2, "upper_mark_eV": -0.2}, "Zr 4d": {"electrons_per_atom": 3.4, "centre_eV": -0.98, "lower_mark_eV": -2.1, "upper_mark_eV": -0.3}}, "states_at_the_fermi_level_per_eV_per_atom": 0.91, "mean_states_per_eV_per_atom_in_ranges_from_the_fermi_level": {"−1.5 to 0 eV": 1.09, "−0.3 to 0 eV": 1.16, "0 to 0.3 eV": 0.97, "0 to 1.5 eV": 1.32}, "shares_at_the_fermi_level_percent": {"Sc 3d": 77, "Zr 4d": 5, "the rest": 18}, "states_at_the_fermi_level_per_eV_per_atom_of_its_element": {"Sc 3d": 0.94, "Zr 4d": 0.76}}, "ground_state": {"method": "r²SCAN", "program": "our DFT code", "energy_above_hull_meV_per_atom": 56, "magnetic_order": "antiferromagnetic", "kind_of_order_is_decided_in_this_method": false}, "notes_on_the_results": {"notes": ["Within 1.5 eV of the Fermi level the density of states, per eV and atom and averaged over about 0.1 eV, is highest (1.70) at −0.55 eV. Within 1.5 eV of the Fermi level it is lowest (0.59) at −1.35 eV.", "The remaining notes are on the crystal's structure and ground state.", "The magnetic order is undecided, since the lowest states are too close to rank with confidence."]}, "run_times": {"this_property": ["Our DFT code, r²SCAN single point with density of states (32 atoms, 192 k-points, 588-point k-mesh for the density of states, spin-polarised): 3.8 min on 16 vCPUs (AMD EPYC)."]}}